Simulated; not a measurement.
{"formula": "Hg3AsSe4Br", "space_group": "P6_3mc", "property": "dielectric response", "method": {"name": "r²SCAN perturbation theory for the field, and r²SCAN+rVV10 finite displacements for the vibrations, at 0 K", "program": "dft", "known_error": "In our tests against measurements, in r²SCAN, electronic permittivities of main-group and closed-shell compounds were typically 4% too high (65 crystals), and static ones under 20 were 4% off (85, mostly measured at room temperature)."}, "notes": ["In our tests on crystals that have gaps under 1.5 eV and no Pb or Bi, the electronic permittivity was up to 40% off.", "The indices and the reflectance, at normal incidence, hold well below the gap and above the vibrations, and the polarisability is by Clausius and Mossotti's relation. A single permittivity is a mean over directions, and the single index and the reflectance follow from the mean electronic permittivity. The principal indices are listed lowest first, and the birefringence is their spread.", "Tensors have x along a and y in the plane of a and b, and a Born tensor is that of the atom at its site's listed position, with a row for each direction of the field. An element's sites are numbered in the structure's order.", "The listed frequencies are harmonic, at Γ and transverse, with each degenerate set given once. Stability away from Γ wasn't calculated.", "The static permittivity is for a cell that keeps its shape, so it leaves out any part from a piezoelectric strain.", "The values leave out spin–orbit coupling.", "The remaining notes are on the crystal's structure and ground state.", "The gap in r²SCAN+rVV10 is typically 20 to 30% too narrow, by our tests."], "caution": "Some of these results are doubtful; see the notes after them.", "structure": {"cell": {"a": 7.768, "c": 9.442}, "sites": [["Hg", "6c", 0.4971, 0.5029, 0], ["As", "2a", 0, 0, 0.02], ["Se", "2b", "1/3", "2/3", 0.1422], ["Se", "6c", 0.1496, 0.8504, 0.3779], ["Br", "2b", "1/3", "2/3", 0.7182]], "relaxed_in": "r²SCAN+rVV10", "starting_structure": "a measured one from the Crystallography Open Database"}, "values": {"static_permittivity": 17.0, "electronic_permittivity": 8.33, "ionic_permittivity": 8.63, "refractive_index": 2.89, "principal_refractive_indices": [2.481, 3.07, 3.07], "birefringence": 0.589, "reflectance_below_the_gap": 0.236, "electronic_polarisability_Å3_per_formula_unit": 41.8, "static_permittivity_tensor": [[20.2, 0, 0], [0, 20.2, 0], [0, 0, 10.5]], "electronic_permittivity_tensor": [[9.42, 0, 0], [0, 9.42, 0], [0, 0, 6.16]], "born_charges_e": [{"site": "Hg", "mean": 2.55, "tensor": [[2.89, 0.14, -0.56], [0.14, 3.05, 0.32], [-0.08, 0.05, 1.72]]}, {"site": "As", "mean": 1.5, "tensor": [[2.1, 0, 0], [0, 2.1, 0], [0, 0, 0.31]]}, {"site": "Se1", "mean": -1.97, "tensor": [[-2.36, 0, 0], [0, -2.36, 0], [0, 0, -1.2]]}, {"site": "Se2", "mean": -1.71, "tensor": [[-2.41, 0.25, 0.06], [0.25, -2.12, -0.04], [-0.22, 0.13, -0.61]]}, {"site": "Br", "mean": -2.05, "tensor": [[-1.87, 0, 0], [0, -1.87, 0], [0, 0, -2.41]]}], "infrared_active_frequencies_cm-1": [24, 49, 57, 62, 78, 83, 95, 139, 163, 170, 181, 195, 236, 271], "permittivity_that_each_adds": [2.2, 0.07, 0.83, 1.34, 1.63, 0.01, 0.56, 1.33, 0.0, 0.06, 0.27, 0.06, 0.25, 0.0], "other_optical_frequencies_cm-1": [20, 25, 27, 34, 46, 48, 58, 68, 80, 83, 108, 139, 147, 148, 168, 172, 179, 191, 235, 275], "highest_polar_longitudinal_frequency_cm-1": 272}, "ground_state": {"method": "r²SCAN+rVV10", "program": "dft", "energy_above_hull_meV_per_atom": 0, "magnetic_order": "none"}, "notes_on_the_results": {"notes": ["Of the 8.63 that the ions add to the mean permittivity, 2.20 comes from the vibration at 24 cm⁻¹ (kinetic energy 95% Hg), 1.63 from that at 78 cm⁻¹ (38% Se, 28% Hg, 23% As and 12% Br) and 1.34 from that at 62 cm⁻¹ (75% Br, 12% Se and 11% As). The polar vibrations' mean frequency, weighted by what each adds and taken over inverse squares, is 42 cm⁻¹.", "The lowest optical vibration's kinetic energy is 94% Hg, and the highest one's 53% As and 47% Se.", "The lowest vibration at Γ, at 20 cm⁻¹, is too near zero to tell whether the crystal would distort."]}, "run_times": {"this_property": ["r²SCAN+rVV10 finite-difference Γ-point phonons with their ground state (18 atoms, 48 k-points): 3.0 min on 16 vCPUs (Intel Xeon).", "r²SCAN DFPT permittivity and Born charges with their ground state (18 atoms, 48 k-points, 100-point k-mesh for the density and further k-points of its own for the field's response): 75 s on 16 vCPUs (AMD EPYC).", "Together these used 68 vCPU-minutes."]}}